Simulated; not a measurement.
{"formula": "NbRuRhIr", "space_group": "Pmmm", "property": "optical response and colour of a metal", "method": {"name": "r²SCAN", "program": "dft", "known_error": "In our tests on 21 metals, its reflectance near 633 nm missed the measured one by 4 percentage points in the median, but by 19 to 28 in copper, TiN and AuAl₂, and in an earlier test by 38 in VN."}, "notes": ["The spectrum is that of independent particles, without local fields or spin–orbit coupling. The free electrons' damping isn't calculated, but taken as 0.1 eV. The transitions between bands are smeared by 0.1 eV, and their lifetimes, which would smooth peaks and dips, are left out.", "A reflectance is a flat surface's at normal incidence, and the colour is that of its mirror reflection in daylight. They and ε are means over polarisations. The film is free-standing and has that mean ε, and the sunlight is AM1.5G. The sphere is far smaller than the wavelength, and a value for a range is a mean over photon energy.", "The lowest plasmon is taken as the first energy at which ε₁ rises through zero with an ε₂ under 2, or under 5 if that zero is sharp. The strongest peak of energy loss can lie far higher. Over 8 eV ε₁ often grazes zero, so the plasmon can be many eV wide, and another zero could have counted. Its energy hasn't been tested against measurement."], "structure": {"cell": {"a": 3.871, "b": 3.864, "c": 3.898}, "sites": [["Nb", "1a", 0, 0, 0], ["Ru", "1f", 0.5, 0.5, 0], ["Rh", "1g", 0, 0.5, 0.5], ["Ir", "1d", 0.5, 0, 0.5]], "relaxed_in": "r²SCAN", "starting_structure": "a calculated one from the Alexandria database"}, "values": {"unscreened_plasma_energy_of_free_electrons_eV": 6.3, "least_unscreened_plasma_energy_over_polarisations_eV": 5.8, "polarisation_of_plasmon_and_onset": "along c", "lowest_plasmon_eV": 9.88, "interband_onset_eV": null, "reflectance_percent": {"450 nm": 68, "550 nm": 63, "633 nm": 61, "650 nm": 61}, "permittivity_at_633_nm": {"ε1": 11, "ε2": 40}, "interband_ε2": {"0.5 eV": 52, "0.75 eV": 39, "1 eV": 34, "1.25 eV": 40, "1.5 eV": 34, "2 eV": 40, "3 eV": 34, "5 eV": 11}, "colour_CIELAB": {"L*": 83, "a*": -1, "b*": -4, "C*": 4}, "sunlight_absorbed_by_an_opaque_piece_percent": 34, "daylight_through_a_10_nm_film_percent": 8, "width_of_hyperbolic_range_eV": 0.0, "absorption_of_a_small_sphere_in_water_um2_per_um3": {"400 to 700 nm": 6.1, "700 to 1350 nm": 3.5}, "mean_interband_ε2_from_800_to_2500_nm": 39}, "ground_state": {"method": "r²SCAN", "program": "dft", "energy_above_hull_meV_per_atom": 3, "magnetic_order": "none"}, "notes_on_the_results": {"notes": ["The free electrons' plasma energy is 6.30 eV (5.8 along a, 6.3 along b and 6.7 along c). The plasmon is given for light polarised along c, where the crystal conducts best. That polarisation's ε₁ first rises through zero at 1.42 eV, but with an ε₂ of 23 that is too damped to count as a plasmon. The lowest zero that is sharp, or has little loss, is the plasmon at 9.88 eV.", "Up to 8 eV, the mean ε₂ of the transitions between bands has a local peak of 47 at 2.4 eV. For light polarised along c, the ε₂ of the transitions between bands is already over 1 at 0.3 eV, the lowest energy that is looked at, so no onset is given. A clear window, in which it stays under 1 just above the plasmon, is looked for only where the plasmon lies under 5 eV.", "At 633 nm, depending on the polarisation, it reflects 65% along a, 62% along b and 55% along c, a contrast of 9 points by the unrounded values.", "The absorption of a small sphere of it in water has no strong, clear peak between 0.5 and 5 eV, but rises to 33 μm² per μm³ by 5 eV. The sphere's plasmon needs ε₁ near −3.5 and a small ε₂.", "From 0.93 eV to 1.42 eV, ε₁ is negative for one polarisation and positive for another, and that is the widest of several such stretches. But to count as hyperbolic it has to be larger in size than ε₂ in both, and no such range is 0.05 eV wide. Within that stretch it comes nearest at 1.08 eV, where ε is 16 + 36i along a, 6.9 + 48i along b and −17 + 37i along c."]}, "run_times": {"this_property": ["r²SCAN single point with independent-particle optics (4 atoms, 1,024 k-points, 72 bands, k·p interpolation between the k-points): 71 s on 4 vCPUs (AMD EPYC)."]}}